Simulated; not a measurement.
{"formula": "MnRhIrGa", "space_group": "F-43m", "property": "magnetocrystalline anisotropy and orbital moments", "method": {"name": "r²SCAN with spin–orbit coupling, in the projected form, by second variation, summed by tetrahedra", "program": "dft", "known_error": "On 20 ferromagnetic metals in our tests, given their measured structures and orders, it had the measured easy direction for 16 and the anisotropy constant within a factor of two for 10, but another order can reverse its sign. r²SCAN has no unique form for spins that can tilt. On 60 random magnets with small cells, in the DFT code but with smearing, older PAW data and coarser k-meshes, the spin–orbit part in its multicollinear form, which we trust less, differed from the projected form's by a median of 21%, and had the other sign for 6. In the projected form, second variation came within 10% of self-consistent runs for 56 of the 58 of those that had both."}, "notes": ["In the calculated order, spins are opposed in half of the Mn–Mn pairs at 4.27 Å and in all at 6.04 Å. The real crystal's pattern can be another.", "With so heavy an element, second variation can be a third off a self-consistent result.", "The anisotropy is for 0 K, and includes the dipolar energy. We haven't tested the orbital moments against measurements.", "The remaining notes are on the crystal's structure and ground state.", "r²SCAN can give a metal moments that are too large, or that the real one lacks, and can choose the wrong order."], "caution": "The crystal's structure or ground state is in some doubt; see the notes after the results.", "values": {"anisotropy_constant_MJ_per_m3": 6.81, "anisotropy_energy_meV_per_magnetic_atom": 2.3, "easy_axis": "[1 −1 1]", "direction_is_clear_of_the_k_point_error": true, "orbital_moments_μB": {"spins along [1 −1 1]": {"Mn": 0.042, "Rh": -0.014, "Ir": -0.033}, "spins along [110]": {"Mn": 0.045, "Rh": 0.002, "Ir": -0.004}}}, "structure": {"cell": {"a": 6.039}, "sites": [["Mn", "4a", 0, 0, 0], ["Rh", "4c", 0.25, 0.25, 0.25], ["Ir", "4d", 0.75, 0.75, 0.75], ["Ga", "4b", 0.5, 0.5, 0.5]], "relaxed_in": "r²SCAN", "starting_structure": "a calculated one from the Alexandria database"}, "ground_state": {"method": "r²SCAN", "program": "dft", "energy_above_hull_meV_per_atom": 17, "magnetic_order": "antiferromagnetic"}, "notes_on_the_results": {"notes": ["Spin–orbit coupling is added to the collinear state by second variation. In r²SCAN the spin moments within atomic spheres are Mn ±3.82, Rh ±0.19, Ir ±0.07 μB.", "The easy axis is [1 −1 1]. Spins at right angles to it, along [110], cost 2.34 meV per magnetic atom more, so K = 6.81 MJ/m³, to within about 0.04 from the k-points and how they are summed. The order has less symmetry than the crystal, and this is for the domain whose spins are reversed by the shortest step along [101] and kept by that along [011].", "In meV per magnetic atom, the energy along [110] less that along [1 −1 1] is made of +2.41 from spin–orbit coupling in second variation with smearing, +0.03 from removing the smearing and −0.10 from the dipolar fields between the atoms (without a sample's shape). Half the change in each element's spin–orbit energy is Mn +0.02, Rh +0.04, Ir +2.25, Ga +0.00. That splits what two elements cause together equally between them, and would add up to the first part if second order were exact.", "Orbital moments are means over a site's atoms, projected on orthogonalised (Löwdin) atomic orbitals, in second variation, and positive where parallel to the atom's spin.", "The dipolar part is summed over the spin density of the run without spin–orbit coupling. It leaves out each atom's field on itself, taking an atom to be all the points that lie nearest to it.", "In its projected form, r²SCAN sees the spin density only along the direction that is being tested, so a tilt of the spins away from that direction has no exchange field.", "The finest k-mesh has 3,136 points. The directions' energies are summed on it by tetrahedra, which have no smearing but converge more slowly with the k-mesh. The density, the spin and orbital moments and the elements' shares have a Gaussian smearing of 0.1 eV. The PAW data and the cutoff, of 627 eV, are the defaults of the DFT code.", "The remaining notes are on the crystal's structure and ground state.", "In its magnetic order, a distortion strains the crystal by up to 0.2% and shifts atoms by up to 0.01 Å, which is averaged out in the structure that is given."]}, "run_times": {"this_property": ["r²SCAN single point (8 atoms, 392 k-points, spin-polarised): 52 s on 4 vCPUs (Intel Xeon).", "NumPy and SciPy, dipolar sum over the spin density: 7 s on 4 vCPUs (Intel Xeon).", "r²SCAN single point with force-theorem magnetic anisotropy, continued from the converged state, 2 runs (8 atoms, 392 k-points, spin-polarised): 5.4 min and 19 min (3,136-point k-mesh for the non-self-consistent bands) on 4 vCPUs (Intel Xeon).", "Together these used 1.7 vCPU-hours."]}}